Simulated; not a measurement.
{"formula": "BaCN2", "space_group": "Pnma", "property": "effective masses", "method": {"name": "r²SCAN without spin–orbit coupling or phonons, as the bare bands' conductivity masses, averaged over each edge's carriers at 300 K", "program": "The DFT code and BoltzTraP2 26.3.1", "known_error": "In our tests against HSE06 with spin–orbit coupling, r²SCAN's mean masses were 8% off for the electrons of 12 semiconductors and 13% off for the holes of nine, which were mostly too light."}, "notes": ["A carrier's mass is the harmonic mean over directions.", "The distance to the next band is the least at one k-point, among the states within 0.1 eV of the edge.", "Coordinates of k are in the reciprocal axes of the conventional cell.", "The remaining notes are on the crystal's structure and ground state.", "The gap in r²SCAN is typically 20 to 30% too narrow, by our tests."], "structure": {"cell": {"a": 12.563, "b": 4.317, "c": 5.809}, "sites": [["Ba", "4c", 0.1321, 0.25, 0.1549], ["C", "4c", 0.3771, 0.25, 0.1527], ["N", "4c", 0.3419, 0.25, 0.9547], ["N", "4c", 0.4082, 0.25, 0.3538]], "relaxed_in": "r²SCAN", "starting_structure": "a calculated one from the Alexandria database"}, "values": {"electron_mass_mₑ": 0.7, "electron_masses_by_direction_mₑ": {"along b": 0.58, "along c": 0.63, "along a": 1.1}, "electron_density_of_states_mass_mₑ": 0.72, "effective_density_of_conduction_states_at_300_K_per_cm3": 1.5e+19, "conduction_bottom_at": "Γ", "distance_to_the_next_conduction_band_eV": 0.24, "hole_mass_mₑ": 1.6, "hole_masses_by_direction_mₑ": {"along c": 0.94, "along b": 1.8, "along a": 4.0}, "hole_density_of_states_mass_mₑ": 4.4, "effective_density_of_valence_states_at_300_K_per_cm3": 2.3e+20, "valence_top_at": "near k = (0, 0, 0.48)", "distance_to_the_next_valence_band_eV": 0.0}, "ground_state": {"method": "r²SCAN", "program": "dft", "energy_above_hull_meV_per_atom": 0, "magnetic_order": "none"}, "run_times": {"this_property": ["r²SCAN single point with band energies, 6 runs (16 atoms, 32 k-points): from 7 s (bands at 42 k-points) to 15 s (bands at 253 k-points) on 16 vCPUs (AMD EPYC), summing to 73 s.", "r²SCAN single point with band energies (16 atoms, 32 k-points, bands at 1 k-point): 10 s on 4 vCPUs (AMD EPYC).", "BoltzTraP2, band interpolation and Boltzmann transport (16 atoms, 11 bands, 599 irreducible k-points): 17 s on 4 vCPUs (Intel Xeon).", "Together these used 21 vCPU-minutes."]}}